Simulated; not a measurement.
{"formula": "HfTiCoIn", "space_group": "P4mm", "property": "magnetic moments under pressure", "method": {"name": "r²SCAN, from cells of slightly less and more volume with the shape and atoms relaxed, at 0 K", "program": "dft", "known_error": "In our tests of r²SCAN on three strongly magnetic metals, the net moment's fall with pressure was within 12% of the measured one in two of them, but three times too small in YFe₂, and in 29 crystals whose d ln m/d ln V was 1 or more, another meta-GGA found no magnetic order in half, and typically differed by a factor of two in the rest."}, "notes": ["The values leave out spin–orbit coupling.", "The remaining notes are on the crystal's structure and ground state.", "r²SCAN puts the magnetic metals Cr, Fe and Co too low in energy beside many of their compounds, so one that has been made can seem unstable, most of all where that element is among its competing phases.", "A non-collinear magnetic order, of which none was calculated, may be lower.", "r²SCAN can give a metal moments that are too large, or that the real one lacks, and can choose the wrong order."], "caution": "The crystal's structure or ground state is in some doubt; see the notes after the results.", "values": {"log_moment_slope_with_log_volume": 0.91, "hydrostatic_bulk_modulus_GPa": 122}, "structure": {"cell": {"a": 3.164, "c": 6.976}, "sites": [["Hf", "1a", 0, 0, 0], ["Ti", "1a", 0, 0, 0.4282], ["Co", "1b", 0.5, 0.5, 0.234], ["In", "1b", 0.5, 0.5, 0.6977]], "relaxed_in": "r²SCAN", "starting_structure": "a calculated one from the Alexandria database"}, "ground_state": {"method": "r²SCAN", "program": "dft", "energy_above_hull_meV_per_atom": 77, "magnetic_order": "ferromagnetic", "kind_of_order_is_decided_in_this_method": false}, "notes_on_the_results": {"notes": ["With 2% less and more volume (steps of 0.02 in ln V), and the shape and atoms relaxed, in the same magnetic order, the pressure changes by +2.55 and −2.33 GPa, which is a bulk modulus of 122 GPa. Each 1% of volume changes a by 0.37% and c by 0.27%.", "The integral of the spin density's size, which is 0.59 μB per atom, changes by −1.74% when squeezed and by +1.91% when stretched, so d ln m/d ln V is 0.91. The net moment changes by −0.030 and +0.034 μB per formula unit.", "The remaining notes are on the crystal's structure and ground state.", "The magnetic order is undecided, since the lowest states are too close to rank with confidence."]}, "run_times": {"this_property": ["r²SCAN relaxation in a fixed cell, 7 runs (4 atoms, 3,072 k-points, spin-polarised): from 30 s (1 step) to 65 s (3 steps) on 16 vCPUs (Intel Xeon), summing to 4.8 min."]}}